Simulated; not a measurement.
{"title": "First ligand exchange, on α-cristobalite SiO₂(101) with 4.9 single silanols per nm²: GaEt₃ binds at O–H and loses Et as C₂H₆", "sort": "first ligand exchange", "process": "Steps of this sort occur in a precursor's half-cycle of atomic layer deposition. These molecules and this surface are one of many combinations that were calculated for comparison, and need not be a working process.", "equation": "O–H* + GaEt₃ → O–GaEt₂* + C₂H₆", "notation": "A star marks what is bound to the surface. Et is ethyl.", "surface": "α-cristobalite SiO₂(101) with 4.9 single silanols per nm²", "molecules": ["GaEt₃, triethylgallium (TEGa)", "C₂H₆, ethane"], "series": [{"series": "on several surfaces: GaEt₃ binds at X–H and loses Et as C₂H₆", "what_changes": "the surface", "here": "α-cristobalite SiO₂(101) with 4.9 single silanols per nm²"}, {"series": "on α-cristobalite SiO₂(101) with 4.9 single silanols per nm²: MEt₃ binds at O–H and loses Et as C₂H₆", "what_changes": "the central atom M", "here": "Ga"}, {"series": "on α-cristobalite SiO₂(101) with 4.9 single silanols per nm²: GaL₃ binds at O–H and loses L as HL", "what_changes": "the ligand L", "here": "Et"}], "method": {"slab": "The slab was cut from the bulk crystal, with two sheets of tetrahedra. Its lowest layers are held at the bulk's places, and their cut bonds are capped with H. Its top was annealed with the learned potential PET-MAD-S 1.6, and r²SCAN+rVV10 then chose among several forms. The cell has r²SCAN+rVV10's own lattice constants. For this record DFT relaxed all but the 40 held atoms of the slab's 112 (Si₃₂H₁₆O₆₄), in a periodic cell of 12.86 by 12.86 Å at 99° (1.63 nm²) that is 25 Å high.", "dft": "Plane-wave PAW DFT in our DFT code, with a cutoff of 540 eV (around which the plane waves fade out), the Γ point alone, Gaussian smearing of 0.01 eV and a dipole correction. Each gas is one molecule in a box, at the same cutoff. Structures were converged on r²SCAN+rVV10's own forces, to 0.03 eV/Å unless a doubt says otherwise, by our optimiser, in which a learned potential only chooses the next point. Each energy is then a single point with a search for lower electronic states, magnetic ones included. The values in HSE06-D3(BJ), rev-vdW-DF2, RPBE and ωB97M-V are such single points on r²SCAN+rVV10's structures, and not those methods' own minima or saddles. RPBE has no dispersion term, so can put a state that dispersion binds, as it does a large adsorbed molecule, far too high.", "search": "Paths were searched with the potential PET-MAD (PET-MAD-S 1.6, learned from r²SCAN without spin), with D3(BJ) added. From 16 choices of reacting atoms it relaxed 224 poses with the bonds half made, tried to climb from 32 of them to saddles, and drove the bonds from 20 other starts, and found 48 paths, repeats included. The choices were of these sorts: at an OH bonded to one Si, with that group's own hydrogen; at an OH bonded to one Si, with the proton of a neighbour, an OH bonded to one Si; at an OH bonded to one Si, with that group's own hydrogen, from a start that also touches an OH bonded to one Si. A second learned potential made 192 further searches for saddles and relaxed 200 poses of the adsorbed gas. 9 of the lowest paths were then tried in DFT. The record gives one that runs downhill from the gas if there is one, and otherwise the lowest, preferring those without side reactions. Each saddle has a negative curvature in DFT, and was followed down on both sides. A lower path, or another reaction altogether, may exist. Any barrier between the gas and the path's start wasn't searched for in DFT.", "clusters": "A value “on a cluster” is the slab's in ωB97M-V, plus the named method's less ωB97M-V's on C6H19GaOSi, which is cut from each structure around the reacting atoms, with H on its 3 cut bonds. A gas is its own cluster. Those runs are our DFT code's, all-electron and scalar-relativistic, with the functionals in x2c-TZVPPall with added diffuse functions, and with no counterpoise correction. CCSD(T) is on restricted Hartree–Fock orbitals, with a frozen core and frozen natural orbitals, in x2c-TZVPPall, and MP2 adds the step to x2c-QZVPPall with diffuse functions, without extrapolating. Whatever the cluster leaves out, such as most of a molecule's binding by dispersion, stays the hybrid's. As a test of the cut, the change from r²SCAN+rVV10 to ωB97M-V in the barrier differs by 0.03 eV between cluster and slab, or 5% of that value.", "zero_point_terms": "They are harmonic, from the vibrations of 17 atoms at and around the reacting bonds, with all the others held. Each is for r²SCAN+rVV10's own states, and needn't suit a method whose value is between others. None is given for a value whose free molecule isn't wholly among those atoms.", "warnings": "The optimiser's points go through the program's interface for dynamics, which can warn of a trajectory's energy whenever the search jumps to an unrelated structure. A real change of electronic state at a given structure shows against its single point, and is then listed as a doubt."}, "known_errors": ["This sort of step missed our check against measurements. Against 4 measured apparent activation energies, of silanes with silica's OH and of water with Al–CH₃, with zero-point terms added, r²SCAN+rVV10 was off by 0.27 eV on average (31% of their mean size), and too low in 2. On the same structures the error was 0.26 eV (30%) in HSE06-D3(BJ), 0.28 eV (33%) in rev-vdW-DF2, 0.48 eV (56%) in RPBE. Of 5 differences over 0.3 eV between those cases, r²SCAN+rVV10 had the right sign in 3, and was off by 0.45 eV (55%) on average. One reference was measured in supercritical CO₂, and one is our slope through two measured rates. No barrier of a metal precursor, or on a nitride, was checked. As a rough test of energies, one molecule's ligand exchanges in r²SCAN+rVV10 released this share of a whole cycle's measured heat, which includes the film's condensation: 72% for Al₂O₃.", "In 97 random steps of this kind, searched with one potential, a second search with twice the tries found a path more than 0.1 eV lower, or one with no barrier, in 16, where barriers averaged 0.9 eV. Three slower ones hadn't ended, and neither search can find a mechanism that wasn't among its routes.", "On our structures, mostly of non-metals, VASP's single points repeated 133 of r²SCAN+rVV10's barriers to 0.008 eV on average (1% of their mean size), and 159 reaction energies to 0.012 eV (1%). A finer k-mesh moved such values by under 0.01 eV on average (under 1%), and by 0.17 eV at most.", "Energies are electronic ones, extrapolated to no smearing, with no zero-point, thermal or entropy terms and no spin–orbit coupling. They hold for this slab and coverage, and the slab's size wasn't varied for this case."], "reacting_bonds": {"site_and_mechanism": "at an OH bonded to one Si, with that group's own hydrogen", "bonds_to_form": ["H109–C115", "Ga113–O105"], "bonds_to_break": ["O105–H109", "Ga113–C115"]}, "outcome": "One saddle was found on the path.", "values": [{"quantity": "barrier", "definition": "The energy of the saddle less that of the adsorbed complex. The path itself starts 0.07 eV above the latter, and no barrier between those two was calculated.", "eV": {"r²SCAN+rVV10": 0.73, "CCSD(T) on a cluster": 0.91, "HSE06-D3(BJ)": 0.77, "rev-vdW-DF2": 0.67, "RPBE": 0.66, "ωB97M-V": 0.89}, "agreement": "The slab's 4 methods with dispersion span 0.22 eV, or 30% of r²SCAN+rVV10's value.", "zero_point_term_to_add_eV": {"r²SCAN+rVV10": -0.12}}, {"quantity": "saddle's energy from the gas", "definition": "The energy of the saddle less that of the reactants apart. It's negative where the saddle lies below the gas's level.", "eV": {"r²SCAN+rVV10": -0.27, "CCSD(T) on a cluster": -0.1, "HSE06-D3(BJ)": -0.24, "rev-vdW-DF2": -0.16, "RPBE": 0.94, "ωB97M-V": -0.12}, "agreement": "The slab's 4 methods with dispersion agree on the sign, and span 0.15 eV, or 56% of r²SCAN+rVV10's value. RPBE, without dispersion, has the opposite sign to r²SCAN+rVV10."}, {"quantity": "reverse barrier", "definition": "The energy of the saddle less that of the path's end.", "eV": {"r²SCAN+rVV10": 1.6, "CCSD(T) on a cluster": 1.79, "HSE06-D3(BJ)": 1.63, "rev-vdW-DF2": 1.57, "RPBE": 1.67, "ωB97M-V": 1.75}, "agreement": "The slab's 4 methods with dispersion span 0.18 eV, or 11% of r²SCAN+rVV10's value.", "zero_point_term_to_add_eV": {"r²SCAN+rVV10": -0.13}}, {"quantity": "largest rise", "definition": "Each method's own largest rise from one state to a later one, between the reactants and the products, among the states that it calculated. In r²SCAN+rVV10 it's from the adsorbed complex to the saddle.", "eV": {"r²SCAN+rVV10": 0.73, "CCSD(T) on a cluster": 0.91, "HSE06-D3(BJ)": 0.77, "rev-vdW-DF2": 0.67, "RPBE": 0.94, "ωB97M-V": 0.89}, "agreement": "The slab's 4 methods with dispersion span 0.22 eV, or 30% of r²SCAN+rVV10's value.", "zero_point_term_to_add_eV": {"r²SCAN+rVV10": -0.12}}, {"quantity": "adsorption energy", "definition": "The energy of the adsorbed complex less that of the reactants apart. It's negative where the gas binds, before it reacts. Only places near the reacting sites were searched.", "eV": {"r²SCAN+rVV10": -1.0, "CCSD(T) on a cluster": -1.0, "HSE06-D3(BJ)": -1.01, "rev-vdW-DF2": -0.83, "RPBE": 0.28, "ωB97M-V": -1.01}, "agreement": "The slab's 4 methods with dispersion agree on the sign, and span 0.18 eV, or 18% of r²SCAN+rVV10's value. RPBE, without dispersion, has the opposite sign to r²SCAN+rVV10."}, {"quantity": "reaction energy", "definition": "The energy of the products apart less that of the reactants apart. It's negative where the step releases energy. The surface after was relaxed from this path's end, and may not be in its lowest form.", "eV": {"r²SCAN+rVV10": -1.49, "CCSD(T) on a cluster": -1.51, "HSE06-D3(BJ)": -1.51, "rev-vdW-DF2": -1.43, "RPBE": -0.99, "ωB97M-V": -1.48}, "agreement": "The slab's 4 methods with dispersion agree on the sign, and span 0.08 eV, or 5% of r²SCAN+rVV10's value. RPBE, without dispersion, has the same sign as r²SCAN+rVV10."}, {"quantity": "reaction energy to the lowest product found", "definition": "The same equation's energy, to the lowest product of a separate search over sites and conformers, which a learned potential proposed and DFT relaxed. No path to that product was calculated. This case's series take this value. Its route or site, before it relaxed: at an OH bonded to one Si, with that group's own hydrogen. In it O98 is bonded to Si74 and Ga113; Ga113 is bonded to O98, C122, C129 and O105.", "eV": {"r²SCAN+rVV10": -1.94, "HSE06-D3(BJ)": -1.86, "rev-vdW-DF2": -1.78, "RPBE": -0.97, "ωB97M-V": -1.93}, "agreement": "The slab's 4 methods with dispersion agree on the sign, and span 0.16 eV, or 8% of r²SCAN+rVV10's value. RPBE, without dispersion, has the same sign as r²SCAN+rVV10."}, {"quantity": "reaction energy before anything leaves", "definition": "The energy of the path's end less that of the reactants apart.", "eV": {"r²SCAN+rVV10": -1.87, "CCSD(T) on a cluster": -1.89, "HSE06-D3(BJ)": -1.87, "rev-vdW-DF2": -1.73, "RPBE": -0.73, "ωB97M-V": -1.87}, "agreement": "The slab's 4 methods with dispersion agree on the sign, and span 0.14 eV, or 7% of r²SCAN+rVV10's value. RPBE, without dispersion, has the same sign as r²SCAN+rVV10."}, {"quantity": "desorption energy of what leaves", "definition": "The energy of the products apart less that of the path's end. It includes the surface's relaxation afterwards, and no barrier to it was searched for.", "eV": {"r²SCAN+rVV10": 0.38, "CCSD(T) on a cluster": 0.38, "HSE06-D3(BJ)": 0.36, "rev-vdW-DF2": 0.31, "RPBE": -0.26, "ωB97M-V": 0.39}, "agreement": "The slab's 4 methods with dispersion agree on the sign, and span 0.08 eV, or 21% of r²SCAN+rVV10's value. RPBE, without dispersion, has the opposite sign to r²SCAN+rVV10.", "zero_point_term_to_add_eV": {"r²SCAN+rVV10": -0.04}}], "rate_constants": {"about": "log₁₀ of rates in s⁻¹ over one saddle at one site, by harmonic transition-state theory. Each takes its method's energies, and r²SCAN+rVV10's quantum vibrations of the atoms that the zero-point terms cover, with those under 50 cm⁻¹ raised to that. The spread is that of the methods with dispersion. It isn't the whole error, since tunnelling, other paths, anharmonic motion and the other atoms' entropy are left out. None is given where a barrier is too low for the theory, or from a molecule that the method binds by under 3kT. They haven't been checked against measurements, and aren't rates of growth or etching.", "tables": [{"of": "From the adsorbed complex over the saddle. The molecule can desorb instead, so this doesn't rank gases by how readily they react.", "rates": [{"celsius": 100, "log10_per_second": {"r²SCAN+rVV10": 4.4, "CCSD(T) on a cluster": 2.0, "HSE06-D3(BJ)": 3.8, "rev-vdW-DF2": 5.3, "RPBE": null, "ωB97M-V": 2.2}, "spread_in_decades": 3.3}, {"celsius": 200, "log10_per_second": {"r²SCAN+rVV10": 6.2, "CCSD(T) on a cluster": 4.3, "HSE06-D3(BJ)": 5.7, "rev-vdW-DF2": 6.9, "RPBE": null, "ωB97M-V": 4.5}, "spread_in_decades": 2.6}, {"celsius": 300, "log10_per_second": {"r²SCAN+rVV10": 7.4, "CCSD(T) on a cluster": 5.8, "HSE06-D3(BJ)": 7.0, "rev-vdW-DF2": 7.9, "RPBE": null, "ωB97M-V": 5.9}, "spread_in_decades": 2.1}, {"celsius": 400, "log10_per_second": {"r²SCAN+rVV10": 8.2, "CCSD(T) on a cluster": 6.9, "HSE06-D3(BJ)": 7.8, "rev-vdW-DF2": 8.7, "RPBE": null, "ωB97M-V": 7.0}, "spread_in_decades": 1.8}]}, {"of": "Backwards from the path's end over the saddle. The molecule can desorb instead, so this doesn't rank gases by how readily they react.", "rates": [{"celsius": 100, "log10_per_second": {"r²SCAN+rVV10": -8.1, "CCSD(T) on a cluster": -10.6, "HSE06-D3(BJ)": -8.5, "rev-vdW-DF2": -7.7, "RPBE": null, "ωB97M-V": -10.1}, "spread_in_decades": 2.9}, {"celsius": 200, "log10_per_second": {"r²SCAN+rVV10": -3.9, "CCSD(T) on a cluster": -5.9, "HSE06-D3(BJ)": -4.2, "rev-vdW-DF2": -3.6, "RPBE": null, "ωB97M-V": -5.5}, "spread_in_decades": 2.3}, {"celsius": 300, "log10_per_second": {"r²SCAN+rVV10": -1.1, "CCSD(T) on a cluster": -2.8, "HSE06-D3(BJ)": -1.4, "rev-vdW-DF2": -0.9, "RPBE": null, "ωB97M-V": -2.5}, "spread_in_decades": 1.9}, {"celsius": 400, "log10_per_second": {"r²SCAN+rVV10": 0.8, "CCSD(T) on a cluster": -0.6, "HSE06-D3(BJ)": 0.6, "rev-vdW-DF2": 1.0, "RPBE": null, "ωB97M-V": -0.4}, "spread_in_decades": 1.6}]}]}, "states": {"about": "All of these are r²SCAN+rVV10's, unless a key names another method. An atom's number is its place in the cell, and a bonded neighbour is any atom within about 1.3 times the sum of the covalent radii, which at a saddle can be a mere contact. Energies count from the surface before the step, with any arriving gas far away. An imaginary wavenumber is from DFT's curvature along a direction that the optimiser's model gave, so its size is a lower limit. Stiff vibrations are the harmonic ones above 1300 cm⁻¹, of the atoms around the reacting bonds alone. A slab's gap and edges are those of the whole thin slab at its k-points, surface states and underside included, so they aren't the material's own. Where a molecule has no bound empty level, its LUMO is a state of its box. The dipole is the whole cell's, and is positive where its positive end is on top.", "in_order": [{"state": "the surface before the step", "is": "a minimum", "lengths_Å": {"O105–H109": 0.96}, "stiff_vibrations_per_cm": [3805], "bonded_neighbours_Å": {"O105": "H109 0.96, Si81 1.63", "H109": "O105 0.96"}, "bader_charges_e": {"O105": -1.45, "H109": 0.62}, "gap_eV": {"r²SCAN+rVV10": 6.72, "HSE06-D3(BJ)": 7.77}, "band_edges_from_the_vacuum_eV": {"r²SCAN+rVV10": {"highest_filled": -8.31, "lowest_empty": -1.59}, "HSE06-D3(BJ)": {"highest_filled": -9.17, "lowest_empty": -1.4}}, "dipole_e_Å": -0.08}, {"state": "the arriving gas", "is": "a molecule of GaC₆H₁₅", "lengths_Å": {"Ga113–C115": 1.97}, "bonded_neighbours_Å": {"Ga113": "C129 1.97, C115 1.97, C122 1.97", "C115": "H119 1.10, H120 1.10, C114 1.53, Ga113 1.97"}, "bader_charges_e": {"Ga113": 1.26, "C115": -0.36}, "homo_lumo_gap_eV": {"r²SCAN+rVV10": 4.79, "HSE06-D3(BJ)": 5.53}}, {"state": "the adsorbed complex", "is": "a minimum off the path, the lowest that was found with the gas whole, which may lie at another site", "energy_eV": -1.0, "lengths_Å": {"Ga113–C115": 1.98, "Ga113–O105": 2.2, "Ga113–Si81": 3.49}, "bonded_neighbours_Å": {"Si81": "O78 1.61, O85 1.61, O57 1.61, O105 1.64", "O105": "H109 0.97, Si81 1.64, Ga113 2.20", "Ga113": "C129 1.98, C115 1.98, C122 2.00, O105 2.20", "C115": "H120 1.10, H119 1.10, C114 1.53, Ga113 1.98"}, "bader_charges_e": {"Si81": 3.36, "O105": -1.46, "Ga113": 1.34, "C115": -0.34, "sum over the atoms from the gas": 0.0}, "gap_eV": {"r²SCAN+rVV10": 4.05, "HSE06-D3(BJ)": 4.84}, "dipole_e_Å": -0.12}, {"state": "the path's start", "is": "a minimum", "energy_eV": -0.93, "lengths_Å": {"H109–C115": 3.0, "Ga113–O105": 2.24, "O105–H109": 0.97, "Ga113–C115": 1.98}}, {"state": "the saddle", "is": "a saddle", "energy_eV": -0.27, "lengths_Å": {"H109–C115": 1.47, "Ga113–O105": 2.14, "O105–H109": 1.19, "Ga113–C115": 2.16}, "angles_deg": {"O105–H109–C115": 166, "Ga113–C115–H109": 58, "H109–O105–Ga113": 60, "C115–Ga113–O105": 76}, "imaginary_wavenumber_per_cm": 1131, "bonded_neighbours_Å": {"O105": "H109 1.19, Si81 1.61, Ga113 2.14", "H109": "O105 1.19, Ga113 1.86", "Ga113": "H109 1.86, C122 1.96, C129 1.96, C115 2.16, O105 2.14", "C115": "H120 1.10, H119 1.10, C114 1.53, Ga113 2.16"}, "bader_charges_e": {"O105": -1.5, "H109": 0.49, "Ga113": 1.36, "C115": -0.44}, "gap_eV": {"r²SCAN+rVV10": 4.89, "HSE06-D3(BJ)": 5.66}, "dipole_e_Å": 0.19}, {"state": "the path's end", "is": "a minimum", "energy_eV": -1.87, "lengths_Å": {"H109–C115": 1.1, "Ga113–O105": 1.85, "O105–H109": 2.6, "Ga113–C115": 2.96}, "bonded_neighbours_Å": {"O105": "Si81 1.60, Ga113 1.85", "H109": "C115 1.10", "Ga113": "O105 1.85, C129 1.95, C122 1.95", "C115": "H120 1.09, H109 1.10, H119 1.10, C114 1.52"}, "bader_charges_e": {"O105": -1.54, "H109": -0.02, "Ga113": 1.43, "C115": 0.02}, "gap_eV": {"r²SCAN+rVV10": 5.01, "HSE06-D3(BJ)": 5.77}, "dipole_e_Å": 0.31}, {"state": "the surface after the step", "is": "a minimum", "lengths_Å": {"Ga113–O105": 1.84}, "stiff_vibrations_per_cm": [1442, 1444, 2998, 3034, 3062, 3081], "bonded_neighbours_Å": {"O105": "Si81 1.60, Ga113 1.84", "Ga113": "O105 1.84, C129 1.95, C122 1.95"}, "bader_charges_e": {"O105": -1.53, "Ga113": 1.42}, "gap_eV": {"r²SCAN+rVV10": 4.94, "HSE06-D3(BJ)": 5.74}, "band_edges_from_the_vacuum_eV": {"r²SCAN+rVV10": {"highest_filled": -6.33, "lowest_empty": -1.39}, "HSE06-D3(BJ)": {"highest_filled": -6.9, "lowest_empty": -1.16}}, "dipole_e_Å": 0.32}, {"state": "the leaving gas", "is": "a molecule of C₂H₆", "lengths_Å": {"H109–C115": 1.09}, "bonded_neighbours_Å": {"H109": "C115 1.09", "C115": "H109 1.09, H119 1.09, H120 1.09, C114 1.52"}, "bader_charges_e": {"H109": -0.02, "C115": 0.06}, "homo_lumo_gap_eV": {"r²SCAN+rVV10": 8.37, "HSE06-D3(BJ)": 8.77}}]}, "structures": {"about": "Positions in Å of the reacting groups and the atoms that hold them, with the vacuum along +z. The slab is periodic in its plane, so two bonded atoms may be printed a cell apart. The minima and saddles are r²SCAN+rVV10's.", "the path's start": "Si81 5.06 12.24 12.71; O105 4.91 11.45 14.15; H109 4.93 10.48 14.11; Ga113 5.08 12.06 16.29; C114 7.87 11.25 15.90; C115 6.58 10.80 16.59; H116 8.69 10.54 16.01; H117 7.72 11.41 14.83; H118 8.22 12.21 16.30; H119 6.76 10.68 17.66; H120 6.29 9.80 16.23; C121 4.35 14.84 15.50; C122 5.49 13.98 16.06; H123 3.46 14.78 16.13; H124 4.61 15.90 15.42; H125 4.06 14.52 14.49; H126 6.38 14.08 15.43; H127 5.78 14.36 17.04; C128 2.88 10.07 16.43; C129 3.21 11.54 16.72; H130 3.10 9.78 15.40; H131 3.48 9.40 17.05; H132 1.83 9.82 16.63; H133 3.01 11.76 17.77; H134 2.54 12.20 16.15", "the saddle": "Si81 5.03 12.32 12.77; O105 4.79 11.64 14.21; H109 5.67 11.25 14.91; Ga113 4.98 12.39 16.20; C114 7.96 11.63 15.50; C115 6.64 11.04 15.99; H116 8.82 11.00 15.76; H117 7.96 11.75 14.41; H118 8.14 12.62 15.92; H119 6.64 10.97 17.09; H120 6.56 9.98 15.71; C121 4.45 15.13 15.41; C122 5.52 14.27 16.09; H123 3.49 15.09 15.93; H124 4.75 16.19 15.37; H125 4.28 14.82 14.38; H126 6.47 14.34 15.54; H127 5.72 14.64 17.10; C128 3.38 10.00 16.74; C129 3.43 11.51 17.01; H130 3.46 9.76 15.68; H131 4.22 9.49 17.23; H132 2.46 9.55 17.12; H133 3.41 11.71 18.08; H134 2.53 12.00 16.61", "the path's end": "Si81 5.01 12.31 12.81; O105 4.69 11.70 14.25; H109 7.04 11.08 15.19; Ga113 5.02 12.33 15.96; C114 8.91 12.13 15.56; C115 7.77 11.22 16.00; H116 9.64 12.26 16.37; H117 9.43 11.70 14.71; H118 8.55 13.12 15.28; H119 7.26 11.62 16.89; H120 8.12 10.22 16.26; C121 4.58 15.13 15.37; C122 5.63 14.19 15.98; H123 3.64 15.11 15.93; H124 4.93 16.16 15.36; H125 4.35 14.87 14.34; H126 6.56 14.25 15.41; H127 5.86 14.48 17.01; C128 4.47 9.60 16.82; C129 4.28 11.06 17.23; H130 4.06 9.40 15.83; H131 5.52 9.32 16.79; H132 3.98 8.92 17.53; H133 4.70 11.25 18.22; H134 3.21 11.30 17.31"}, "run_times": ["search for the step's paths with the learned potential PET-MAD and D3(BJ) (134 atoms): 6,973 s on 16 vCPUs (AMD EPYC).", "first guesses at the step's saddles with the learned potential PET-MAD and D3(BJ) (134 atoms): 675 s on 16 vCPUs (AMD EPYC).", "searches for saddles and their ends with a learned potential, and not DFT, 3 runs (134 atoms): 36 to 172 s each on one shared H100.", "turning groups about their bonds, with no energies: 4 s on 4 vCPUs (AMD EPYC).", "relaxations with a learned potential, and not DFT, 2 runs (126 to 134 atoms): 38 to 46 s each on one shared H100.", "checks of the proposed structures with the learned potential PET-MAD and D3(BJ), 2 runs (134 atoms): 34 to 243 s each on 8 vCPUs (Intel Xeon).", "r²SCAN+rVV10 relaxation in our DFT code, with the learned potential PET-MAD choosing the steps, 10 runs (112 to 134 atoms): 32 to 117 s each on 16 vCPUs (AMD EPYC, Intel Xeon).", "r²SCAN+rVV10 single point in our DFT code, with a search for lower electronic states, 13 runs (112 to 134 atoms): 43 to 106 s each on 16 vCPUs (AMD EPYC, Intel Xeon).", "r²SCAN+rVV10 relaxation of a molecule in our DFT code, with the learned potential PET-MAD choosing the steps, 3 runs (8 to 22 atoms): 20 to 37 s each on 8 vCPUs (AMD EPYC).", "r²SCAN+rVV10 single point of a molecule in our DFT code, with a search for lower electronic states, 3 runs (8 to 22 atoms): 20 to 35 s each on 8 vCPUs (AMD EPYC).", "r²SCAN+rVV10 search for saddles and their ends in our DFT code, with the learned potential PET-MAD choosing the steps (134 atoms): 1,198 s on 16 vCPUs (AMD EPYC).", "search for the lowest product with the learned potential PET-MAD and D3(BJ) (134 atoms): 776 s on 16 vCPUs (AMD EPYC).", "rev-vdW-DF2 single point in our DFT code, with a search for lower electronic states, 2 runs (112 to 126 atoms): 30 to 52 s each on 16 vCPUs (AMD EPYC).", "RPBE single point in our DFT code, with a search for lower electronic states, 2 runs (112 to 126 atoms): 18 to 27 s each on 16 vCPUs (AMD EPYC).", "HSE06-D3(BJ) single point in our DFT code, with a search for lower electronic states, 2 runs (112 to 126 atoms): 13 to 16 s each on one H200.", "ωB97M-V single point in our DFT code, with a search for lower electronic states, 2 runs (112 to 126 atoms): 24 to 26 s each on one H200.", "rev-vdW-DF2 single point of a molecule in our DFT code, with a search for lower electronic states, 2 runs (8 to 22 atoms): 12 to 25 s each on 8 vCPUs (AMD EPYC).", "RPBE single point of a molecule in our DFT code, with a search for lower electronic states, 2 runs (8 to 22 atoms): 7 to 16 s each on 8 vCPUs (AMD EPYC).", "HSE06-D3(BJ) single point of a molecule in our DFT code, with a search for lower electronic states (22 atoms): 9 s on one H200.", "ωB97M-V single point of a molecule in our DFT code, with a search for lower electronic states (22 atoms): 14 s on one H200.", "HSE06-D3(BJ) single point of a molecule in our DFT code, with a search for lower electronic states (8 atoms): 20 s on 8 vCPUs (AMD EPYC).", "ωB97M-V single point of a molecule in our DFT code, with a search for lower electronic states (8 atoms): 33 s on 8 vCPUs (AMD EPYC).", "rev-vdW-DF2 single points on 4 structures in our DFT code, with a search for lower electronic states (134 atoms): 207 s on 16 vCPUs (AMD EPYC).", "RPBE single points on 4 structures in our DFT code, with a search for lower electronic states (134 atoms): 127 s on 16 vCPUs (AMD EPYC).", "HSE06-D3(BJ) single points on 4 structures in our DFT code, with a search for lower electronic states (134 atoms): 83 s on one H200.", "ωB97M-V single points on 4 structures in our DFT code, with a search for lower electronic states (134 atoms): 96 s on one H200.", "r²SCAN+rVV10 force constants by finite differences in our DFT code, 5 runs (112 to 134 atoms): 131 to 1,056 s each on 16 vCPUs (AMD EPYC).", "r²SCAN+rVV10 force constants by finite differences in our DFT code, 2 runs (8 to 22 atoms): 101 to 700 s each on 8 vCPUs (AMD EPYC).", "single points of a molecule or a capped cluster in HSE06-D3(BJ), ωB97M-V, r²SCAN+rVV10, in a triple-zeta basis, in our DFT code, 7 runs (6 to 28 atoms): 5 to 26 s each on 8 vCPUs (AMD EPYC).", "CCSD(T) of a molecule or a capped cluster in a triple-zeta basis, with MP2 in a quadruple-zeta one, in our DFT code, 2 runs (6 to 8 atoms): 6 to 8 s each on 8 vCPUs (AMD EPYC).", "CCSD(T) of a molecule or a capped cluster in a triple-zeta basis, with MP2 in a quadruple-zeta one, in our DFT code, 2 runs (20 to 22 atoms): 92 to 116 s each on 16 vCPUs (AMD EPYC).", "CCSD(T) of a molecule or a capped cluster in a triple-zeta basis, with MP2 in a quadruple-zeta one, in our DFT code, 3 runs (28 atoms): 145 to 272 s each on 32 vCPUs (AMD EPYC, Intel Xeon)."]}